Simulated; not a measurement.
{"formula": "PtCr2O8", "space_group": "C2/m", "property": "Seebeck coefficient against doping and temperature", "of": {"carriers": "holes"}, "method": {"name": "Boltzmann equation at a constant relaxation time, on HSE06's bands with spin–orbit coupling, as our own script fitted them to its levels and r²SCAN's", "program": "The DFT code and BoltzTraP2 26.3.1", "known_error": "In our only tests with gaps over 1 eV in r²SCAN, on three oxides and TiCoSb, whose gaps reach 2.2 eV, it fell short of all 14 measured coefficients, typically by a third."}, "notes": ["BoltzTraP2 interpolated the bands from 359 k-points that symmetry leaves distinct, and misses further points near the edges by about 1 meV.", "Each mass is that of one parabolic band with as many holes and the same conductivity or Seebeck coefficient.", "While one sign of carrier conducts, the coefficient depends on how the relaxation time changes with energy, and not on its length. The second set of values has scattering in proportion to the density of states, which in doped crystals missed measurements by more, nearly always falling short, and sometimes had the wrong sign.", "The highest power factor is sought among the dopings of 10¹⁷ to 10²¹ per cm³ that give the coefficient the carriers' own sign, and leave the Fermi level within 0.5 eV of the gap.", "Doping only moves the Fermi level in the static crystal's bands, which is crude at 10²¹ per cm³. Phonon drag and polarons are left out, and whether the crystal can be so doped or so heated isn't calculated."], "caution": "Some of these results are doubtful; see the notes after them.", "values": {"net_doping_per_cm3": [1e+18, 1e+19, 1e+20, 1e+21], "seebeck_coefficient_microvolt_per_K": {"300 K": [700, 501, 303, 113], "600 K": [758, 559, 361, 163], "900 K": [783, 584, 386, 185]}, "seebeck_coefficient_with_scattering_by_density_of_states_microvolt_per_K": {"300 K": [682, 484, 286, 96], "600 K": [739, 541, 342, 145], "900 K": [766, 568, 370, 169]}, "seebeck_coefficient_by_axis_microvolt_per_K": {"best conducting": {"300 K": [703, 505, 307, 118], "600 K": [763, 565, 366, 168], "900 K": [787, 588, 390, 189]}, "second": {"300 K": [688, 490, 291, 94], "600 K": [732, 533, 334, 131], "900 K": [754, 555, 356, 153]}, "third": {"300 K": [682, 485, 289, 120], "600 K": [840, 642, 447, 277], "900 K": [918, 721, 523, 329]}}, "conductivity_over_relaxation_time_1e18_per_ohm_m_s": {"300 K": [0.012, 0.12, 1.2, 11], "600 K": [0.01, 0.1, 1.0, 9.5], "900 K": [0.0086, 0.086, 0.85, 7.9]}, "conductivity_over_relaxation_time_by_axis_1e18_per_ohm_m_s": {"best conducting": {"300 K": [0.027, 0.27, 2.7, 26], "600 K": [0.025, 0.25, 2.4, 23], "900 K": [0.021, 0.21, 2.1, 20]}, "second": {"300 K": [0.0078, 0.078, 0.78, 6.8], "600 K": [0.0059, 0.059, 0.58, 5.0], "900 K": [0.0043, 0.043, 0.43, 3.7]}, "third": {"300 K": [0.00018, 0.0018, 0.017, 0.15], "600 K": [0.00019, 0.0019, 0.019, 0.2], "900 K": [0.00027, 0.0027, 0.027, 0.3]}}, "fermi_level_below_the_valence_band_top_eV": {"300 K": [-0.16, -0.1, -0.03, 0.05], "600 K": [-0.36, -0.24, -0.12, 0.03], "900 K": [-0.57, -0.39, -0.21, -0.02]}, "conductivity_mass_in_electron_masses": {"300 K": [2.4, 2.4, 2.4, 2.6], "600 K": [2.8, 2.8, 2.8, 3.0], "900 K": [3.3, 3.3, 3.3, 3.6]}, "seebeck_mass_in_electron_masses": {"300 K": [4.9, 4.9, 4.9, 4.2], "600 K": [3.9, 3.9, 3.8, 3.4], "900 K": [3.1, 3.1, 3.1, 2.8]}, "highest_power_factor_over_relaxation_time_1e10_W_per_m_K2_s": {"300 K": 16, "600 K": 26, "900 K": 27}, "doping_at_that_power_factor_per_cm3": {"300 K": 5e+20, "600 K": 8e+20, "900 K": 9e+20}, "seebeck_coefficient_at_that_power_factor_microvolt_per_K": {"300 K": 170, "600 K": 182, "900 K": 192}, "gap_of_these_bands_eV": 2.12}, "structure": {"cell": {"a": 8.384, "b": 5.516, "c": 5.968, "beta": 88.48}, "sites": [["Pt", "2a", 0, 0, 0], ["Cr", "4i", 0.3583, 0, 0.2491], ["O", "4i", 0.2307, 0, 0.04], ["O", "4i", 0.2732, 0, 0.4844], ["O", "8j", 0.0238, 0.251, 0.7658]], "relaxed_in": "r²SCAN+rVV10", "starting_structure": "a calculated one, made by putting other elements into a structure from the Materials Project or the Crystallography Open Database and relaxing it with the learned potential PET-OMat"}, "ground_state": {"method": "r²SCAN+rVV10", "program": "dft", "energy_above_hull_meV_per_atom": 27, "magnetic_order": "none"}, "notes_on_the_results": {"notes": ["The bands are r²SCAN's, corrected by a fit to HSE06's own levels at 45 k-points. Near the edges the fit misses a point that is left out of it by about 3 meV, on average.", "The bands have a gap of 2.12 eV, against a gap of 1.01 eV in r²SCAN with spin–orbit coupling.", "Within 0.3 eV of their top, the valence bands have maxima at the zone-boundary point k = (0.5, 0.5, 0.5) (one valley) and at the zone-boundary point k = (1, 0, 0) (one valley, 0.26 eV lower). Here k is in the reciprocal axes of the conventional cell. Valleys with a barrier of under 15 meV between them count as one.", "The values without an axis are for grains of all orientations side by side. In so low a symmetry the axes are the conductivity's principal ones, which are found anew at each doping and temperature. It can conduct under 5% as well along the third as it does at best, so the coefficient there is of little use.", "The remaining notes are on the crystal's structure and ground state.", "In our tests on compounds of Rh, Ir, Pd, Pt or Au with oxygen or a halogen, so narrow a gap in r²SCAN+rVV10 was typically 45 to 65% narrower than HSE06's, which may itself be too wide."]}, "run_times": {"this_property": ["r²SCAN single point, 2 runs (11 atoms): 7 s (64 k-points) and 12 s (300 k-points) on 4 vCPUs (AMD EPYC).", "r²SCAN single point with band energies, 2 runs (11 atoms, 64 k-points): 6 s (bands at 27 k-points) and 9 s (bands at 115 k-points) on 4 vCPUs (AMD EPYC).", "r²SCAN+SOC single point with band energies, 7 runs (11 atoms, 64 k-points): from 7 s (bands at 13 k-points) to 18 s (bands at 101 k-points) on 16 vCPUs (AMD EPYC), summing to 94 s.", "Gaussian-process model of a hybrid's correction to the bands, 3 runs: 1 s each on 4 vCPUs (AMD EPYC), summing to 3 s.", "HSE06+SOC single point with band energies, 2 runs (11 atoms, 36 k-points, light settings): 63 s (bands at 18 k-points) and 75 s (bands at 14 k-points) on 16 vCPUs (AMD EPYC).", "BoltzTraP2, band interpolation and Boltzmann transport (11 atoms, 7 bands, 359 irreducible k-points): 7 s on 4 vCPUs (AMD EPYC).", "BoltzTraP2, band interpolation and search for valleys (11 atoms, 7 bands, 359 irreducible k-points): 4 s on 4 vCPUs (AMD EPYC).", "Together these used 65 vCPU-minutes."]}}